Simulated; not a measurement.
{"series": "Ions by the loss of OH from M(OH)4, in the gas", "what_changes": "the central atom, M", "about": "These values are gathered from the members' own records, and the series may have further members that aren't given here. A pair of members is compared in the methods that have both. The methods disagree on it if two put it in opposite orders, each by more than any stated margin, and it's otherwise too close to tell if one is within that margin. Signs are counted likewise. A percentage is null where the mean size is within the margin. Agreement between methods doesn't show that they're right.", "quantities": [{"quantity": "the threshold at 0 K of dissociative attachment, with the electron on what is lost, in eV", "methods_and_checks": ["A threshold is the least energy that an electron has to bring for the parts at rest, with no barrier or resonance calculated, and a negative one means that the step gives out energy. Single points in PySCF, in a triple-zeta basis with diffuse functions (quadruple zeta for CCSD(T)), on ωB97X-D3(BJ) structures, with a shared spin–orbit shift and, unless the value is vertical, zero-point energy. A member may never have been made. Each ion has the lowest form that any start reached. Other isomers weren't searched for, and may lie lower. Thresholds of attachment aren't checked against measurements."], "members": [{"member": "e⁻ + Ti(OH)4 → Ti(OH)3 + OH⁻", "ωB97M-V": 2.64, "PBE0-D3(BJ)": 2.81, "r²SCAN-D4": 3.05, "B2GP-PLYP-D3(BJ)": 2.79, "CCSD(T)": 2.8}, {"member": "e⁻ + Zr(OH)4 → Zr(OH)3 + OH⁻", "ωB97M-V": 3.68, "PBE0-D3(BJ)": 3.65, "r²SCAN-D4": 3.63, "B2GP-PLYP-D3(BJ)": 3.66, "CCSD(T)": 3.64}, {"member": "e⁻ + Hf(OH)4 → Hf(OH)3 + OH⁻", "ωB97M-V": 3.96, "PBE0-D3(BJ)": 3.89, "r²SCAN-D4": 3.89, "B2GP-PLYP-D3(BJ)": 3.92, "CCSD(T)": 3.87}, {"member": "e⁻ + V(OH)4 → V(OH)3 + OH⁻", "ωB97M-V": 2.06, "PBE0-D3(BJ)": 2.24, "r²SCAN-D4": 2.57, "B2GP-PLYP-D3(BJ)": 2.27, "CCSD(T)": 2.26}, {"member": "e⁻ + Nb(OH)4 → Nb(OH)3 + OH⁻", "note": "The methods disagree on the spin of Nb(OH)3: the triplet is lower in PBE0-D3(BJ) and r²SCAN-D4, by up to 0.15 eV. The relaxed Nb(OH)3 is taken as the singlet in every method.", "ωB97M-V": 2.69, "PBE0-D3(BJ)": 3.0, "r²SCAN-D4": 3.12, "B2GP-PLYP-D3(BJ)": 2.73, "CCSD(T)": 2.62}, {"member": "e⁻ + Ta(OH)4 → Ta(OH)3 + OH⁻", "ωB97M-V": 2.66, "PBE0-D3(BJ)": 2.88, "r²SCAN-D4": 3.03, "B2GP-PLYP-D3(BJ)": 2.67, "CCSD(T)": 2.55}, {"member": "e⁻ + Mo(OH)4 → Mo(OH)3 + OH⁻", "ωB97M-V": 1.87, "PBE0-D3(BJ)": 1.94, "r²SCAN-D4": 2.06, "B2GP-PLYP-D3(BJ)": 1.88, "CCSD(T)": 1.8}, {"member": "e⁻ + W(OH)4 → W(OH)3 + OH⁻", "note": "The doublet of W(OH)3 lies too close to its quartet to be sure of its spin.", "ωB97M-V": 2.74, "PBE0-D3(BJ)": 2.64, "r²SCAN-D4": 2.82, "B2GP-PLYP-D3(BJ)": 2.76, "CCSD(T)": 2.64}, {"member": "e⁻ + Re(OH)4 → Re(OH)3 + OH⁻", "ωB97M-V": 1.67, "PBE0-D3(BJ)": 1.71, "r²SCAN-D4": 1.82, "B2GP-PLYP-D3(BJ)": 1.67, "CCSD(T)": 1.67}, {"member": "e⁻ + Ru(OH)4 → Ru(OH)3 + OH⁻", "ωB97M-V": 1.09, "PBE0-D3(BJ)": 1.2, "r²SCAN-D4": 1.38, "B2GP-PLYP-D3(BJ)": 1.18, "CCSD(T)": 1.15}, {"member": "e⁻ + Os(OH)4 → Os(OH)3 + OH⁻", "note": "The methods disagree on the spin of Os(OH)4: the singlet is lower in ωB97M-V, by up to 0.02 eV. The relaxed Os(OH)4 is taken as the triplet in every method. The quintet of Os(OH)4 lies too close to its triplet to be sure of its spin.", "ωB97M-V": 1.38, "PBE0-D3(BJ)": 1.5, "r²SCAN-D4": 1.69, "B2GP-PLYP-D3(BJ)": 1.39, "CCSD(T)": 1.38}, {"member": "e⁻ + Si(OH)4 → Si(OH)3 + OH⁻", "ωB97M-V": 4.2, "PBE0-D3(BJ)": 4.04, "r²SCAN-D4": 3.99, "B2GP-PLYP-D3(BJ)": 4.08, "CCSD(T)": 4.14}, {"member": "e⁻ + Ge(OH)4 → Ge(OH)3 + OH⁻", "ωB97M-V": 2.71, "PBE0-D3(BJ)": 2.71, "r²SCAN-D4": 2.63, "B2GP-PLYP-D3(BJ)": 2.73, "CCSD(T)": 2.83}, {"member": "e⁻ + Sn(OH)4 → Sn(OH)3 + OH⁻", "ωB97M-V": 2.04, "PBE0-D3(BJ)": 2.02, "r²SCAN-D4": 1.95, "B2GP-PLYP-D3(BJ)": 2.0, "CCSD(T)": 2.11}, {"member": "e⁻ + Pb(OH)4 → Pb(OH)3 + OH⁻", "ωB97M-V": 0.79, "PBE0-D3(BJ)": 0.74, "r²SCAN-D4": 0.63, "B2GP-PLYP-D3(BJ)": 0.68, "CCSD(T)": 0.84}], "agreement": {"margin": 0.05, "all methods": {"on_each_member's_sign": {"agree": 15, "disagree": 0}, "on_each_pair's_order": {"agree": 93, "disagree": 9, "too_close_to_tell": 3}}, "PBE0-D3(BJ) against ωB97M-V": {"on_each_member's_sign": {"agree": 15, "disagree": 0}, "on_each_pair's_order": {"agree": 94, "disagree": 3, "too_close_to_tell": 8}, "mean_difference": 0.0527, "mean_absolute_difference_as_percent_of_the_mean_size": 4.6, "mean_absolute_difference_in_changes_between_members_as_percent_of_their_mean_size": 13.2}, "r²SCAN-D4 against ωB97M-V": {"on_each_member's_sign": {"agree": 15, "disagree": 0}, "on_each_pair's_order": {"agree": 93, "disagree": 4, "too_close_to_tell": 8}, "mean_difference": 0.139, "mean_absolute_difference_as_percent_of_the_mean_size": 9.4, "mean_absolute_difference_in_changes_between_members_as_percent_of_their_mean_size": 24.2}, "B2GP-PLYP-D3(BJ) against ωB97M-V": {"on_each_member's_sign": {"agree": 15, "disagree": 0}, "on_each_pair's_order": {"agree": 95, "disagree": 1, "too_close_to_tell": 9}, "mean_difference": 0.0153, "mean_absolute_difference_as_percent_of_the_mean_size": 2.5, "mean_absolute_difference_in_changes_between_members_as_percent_of_their_mean_size": 8.2}, "CCSD(T) against ωB97M-V": {"on_each_member's_sign": {"agree": 15, "disagree": 0}, "on_each_pair's_order": {"agree": 95, "disagree": 1, "too_close_to_tell": 9}, "mean_difference": 0.008, "mean_absolute_difference_as_percent_of_the_mean_size": 3.3, "mean_absolute_difference_in_changes_between_members_as_percent_of_their_mean_size": 9.8}}}, {"quantity": "the threshold at 0 K of dissociative ionisation, in eV", "methods_and_checks": ["A threshold is the least energy that an electron has to bring for the parts at rest, with no barrier or resonance calculated, and a negative one means that the step gives out energy. Single points in PySCF, in a triple-zeta basis with diffuse functions (quadruple zeta for CCSD(T)), on ωB97X-D3(BJ) structures, with a shared spin–orbit shift and, unless the value is vertical, zero-point energy. A member may never have been made. Each ion has the lowest form that any start reached. Other isomers weren't searched for, and may lie lower. The check that follows covers only the members that are marked as within it. On 16 measured thresholds of dissociative ionisation (of halomethanes, three hydrides and three carbonyls), ωB97M-V is off by a mean of 0.25 eV (2.1%), which passes the limit of 3% that was set beforehand, as do its trends."], "members": [{"member": "e⁻ + Ti(OH)4 → Ti(OH)3⁺ + OH + 2 e⁻", "ωB97M-V": 11.81, "PBE0-D3(BJ)": 11.73, "r²SCAN-D4": 11.79, "B2GP-PLYP-D3(BJ)": 11.81, "CCSD(T)": 11.95}, {"member": "e⁻ + Zr(OH)4 → Zr(OH)3⁺ + OH + 2 e⁻", "ωB97M-V": 11.71, "PBE0-D3(BJ)": 11.55, "r²SCAN-D4": 11.57, "B2GP-PLYP-D3(BJ)": 11.75, "CCSD(T)": 11.81}, {"member": "e⁻ + Hf(OH)4 → Hf(OH)3⁺ + OH + 2 e⁻", "ωB97M-V": 12.04, "PBE0-D3(BJ)": 11.89, "r²SCAN-D4": 11.96, "B2GP-PLYP-D3(BJ)": 12.07, "CCSD(T)": 12.1}, {"member": "e⁻ + V(OH)4 → V(OH)3⁺ + OH + 2 e⁻", "ωB97M-V": 11.49, "PBE0-D3(BJ)": 11.42, "r²SCAN-D4": 11.44, "B2GP-PLYP-D3(BJ)": 11.39, "CCSD(T)": 11.52}, {"member": "e⁻ + Nb(OH)4 → Nb(OH)3⁺ + OH + 2 e⁻", "ωB97M-V": 10.77, "PBE0-D3(BJ)": 10.7, "r²SCAN-D4": 10.73, "B2GP-PLYP-D3(BJ)": 10.71, "CCSD(T)": 10.76}, {"member": "e⁻ + Ta(OH)4 → Ta(OH)3⁺ + OH + 2 e⁻", "ωB97M-V": 10.71, "PBE0-D3(BJ)": 10.63, "r²SCAN-D4": 10.71, "B2GP-PLYP-D3(BJ)": 10.66, "CCSD(T)": 10.68}, {"member": "e⁻ + Mo(OH)4 → Mo(OH)3⁺ + OH + 2 e⁻", "note": "The singlet of Mo(OH)3⁺ lies too close to its triplet to be sure of its spin.", "ωB97M-V": 11.09, "PBE0-D3(BJ)": 11.02, "r²SCAN-D4": 11.04, "B2GP-PLYP-D3(BJ)": 11.04, "CCSD(T)": 11.11}, {"member": "e⁻ + W(OH)4 → W(OH)3⁺ + OH + 2 e⁻", "ωB97M-V": 10.66, "PBE0-D3(BJ)": 10.68, "r²SCAN-D4": 10.82, "B2GP-PLYP-D3(BJ)": 10.68, "CCSD(T)": 10.72}, {"member": "e⁻ + Re(OH)4 → Re(OH)3⁺ + OH + 2 e⁻", "note": "The doublet of Re(OH)3⁺ lies too close to its quartet to be sure of its spin.", "ωB97M-V": 10.95, "PBE0-D3(BJ)": 10.68, "r²SCAN-D4": 10.84, "B2GP-PLYP-D3(BJ)": 10.94, "CCSD(T)": 11.04}, {"member": "e⁻ + Ru(OH)4 → Ru(OH)3⁺ + OH + 2 e⁻", "ωB97M-V": 11.4, "PBE0-D3(BJ)": 11.17, "r²SCAN-D4": 11.14, "B2GP-PLYP-D3(BJ)": 11.31, "CCSD(T)": 11.43}, {"member": "e⁻ + Os(OH)4 → Os(OH)3⁺ + OH + 2 e⁻", "note": "The methods disagree on the spin of Os(OH)4: the singlet is lower in ωB97M-V, by up to 0.02 eV. The relaxed Os(OH)4 is taken as the triplet in every method. The quintet of Os(OH)4 lies too close to its triplet to be sure of its spin.", "ωB97M-V": 10.97, "PBE0-D3(BJ)": 10.86, "r²SCAN-D4": 10.94, "B2GP-PLYP-D3(BJ)": 10.95, "CCSD(T)": 11.11}, {"member": "e⁻ + Si(OH)4 → Si(OH)3⁺ + OH + 2 e⁻", "ωB97M-V": 12.5, "PBE0-D3(BJ)": 12.43, "r²SCAN-D4": 12.46, "B2GP-PLYP-D3(BJ)": 12.5, "CCSD(T)": 12.63}, {"member": "e⁻ + Ge(OH)4 → Ge(OH)3⁺ + OH + 2 e⁻", "ωB97M-V": 12.11, "PBE0-D3(BJ)": 12.0, "r²SCAN-D4": 12.04, "B2GP-PLYP-D3(BJ)": 12.11, "CCSD(T)": 12.23}, {"member": "e⁻ + Sn(OH)4 → Sn(OH)3⁺ + OH + 2 e⁻", "ωB97M-V": 11.81, "PBE0-D3(BJ)": 11.66, "r²SCAN-D4": 11.71, "B2GP-PLYP-D3(BJ)": 11.78, "CCSD(T)": 11.91}, {"member": "e⁻ + Pb(OH)4 → Pb(OH)3⁺ + OH + 2 e⁻", "ωB97M-V": 11.2, "PBE0-D3(BJ)": 11.05, "r²SCAN-D4": 11.07, "B2GP-PLYP-D3(BJ)": 11.13, "CCSD(T)": 11.23}], "agreement": {"margin": 0.05, "all methods": {"on_each_member's_sign": {"agree": 15, "disagree": 0}, "on_each_pair's_order": {"agree": 93, "disagree": 1, "too_close_to_tell": 11}}, "PBE0-D3(BJ) against ωB97M-V": {"on_each_member's_sign": {"agree": 15, "disagree": 0}, "on_each_pair's_order": {"agree": 97, "disagree": 0, "too_close_to_tell": 8}, "mean_difference": -0.117, "mean_absolute_difference_as_percent_of_the_mean_size": 1.0, "mean_absolute_difference_in_changes_between_members_as_percent_of_their_mean_size": 11.9}, "r²SCAN-D4 against ωB97M-V": {"on_each_member's_sign": {"agree": 15, "disagree": 0}, "on_each_pair's_order": {"agree": 98, "disagree": 1, "too_close_to_tell": 6}, "mean_difference": -0.064, "mean_absolute_difference_as_percent_of_the_mean_size": 0.7, "mean_absolute_difference_in_changes_between_members_as_percent_of_their_mean_size": 14.0}, "B2GP-PLYP-D3(BJ) against ωB97M-V": {"on_each_member's_sign": {"agree": 15, "disagree": 0}, "on_each_pair's_order": {"agree": 98, "disagree": 0, "too_close_to_tell": 7}, "mean_difference": -0.026, "mean_absolute_difference_as_percent_of_the_mean_size": 0.3, "mean_absolute_difference_in_changes_between_members_as_percent_of_their_mean_size": 7.6}, "CCSD(T) against ωB97M-V": {"on_each_member's_sign": {"agree": 15, "disagree": 0}, "on_each_pair's_order": {"agree": 100, "disagree": 0, "too_close_to_tell": 5}, "mean_difference": 0.0673, "mean_absolute_difference_as_percent_of_the_mean_size": 0.6, "mean_absolute_difference_in_changes_between_members_as_percent_of_their_mean_size": 9.6}}}, {"quantity": "the threshold at 0 K of dissociative attachment, with the electron on what remains, in eV", "methods_and_checks": ["A threshold is the least energy that an electron has to bring for the parts at rest, with no barrier or resonance calculated, and a negative one means that the step gives out energy. Single points in PySCF, in a triple-zeta basis with diffuse functions (quadruple zeta for CCSD(T)), on ωB97X-D3(BJ) structures, with a shared spin–orbit shift and, unless the value is vertical, zero-point energy. A member may never have been made. Each ion has the lowest form that any start reached. Other isomers weren't searched for, and may lie lower. Thresholds of attachment aren't checked against measurements."], "members": [{"member": "e⁻ + Ti(OH)4 → Ti(OH)3⁻ + OH", "ωB97M-V": 4.17, "PBE0-D3(BJ)": 4.32, "r²SCAN-D4": 4.54, "B2GP-PLYP-D3(BJ)": 4.34, "CCSD(T)": 4.27}, {"member": "e⁻ + Zr(OH)4 → Zr(OH)3⁻ + OH", "ωB97M-V": 5.16, "PBE0-D3(BJ)": 5.01, "r²SCAN-D4": 5.06, "B2GP-PLYP-D3(BJ)": 5.12, "CCSD(T)": 5.04}, {"member": "e⁻ + Hf(OH)4 → Hf(OH)3⁻ + OH", "ωB97M-V": 5.22, "PBE0-D3(BJ)": 5.05, "r²SCAN-D4": 5.16, "B2GP-PLYP-D3(BJ)": 5.2, "CCSD(T)": 5.11}, {"member": "e⁻ + V(OH)4 → V(OH)3⁻ + OH", "note": "CCSD(T) is unsure, since its triples move it by 0.75 eV for this value.", "ωB97M-V": 2.9, "PBE0-D3(BJ)": 2.94, "r²SCAN-D4": 3.43, "B2GP-PLYP-D3(BJ)": 3.12, "CCSD(T)": 3.18}, {"member": "e⁻ + Nb(OH)4 → Nb(OH)3⁻ + OH", "note": "In the reference determinant of CCSD(T), Nb(OH)3⁻ is a mixture of spins (⟨S²⟩ is 0.91, against 0.75 for a pure doublet), which makes CCSD(T) and B2GP-PLYP-D3(BJ) less sure.", "ωB97M-V": 4.11, "PBE0-D3(BJ)": 4.09, "r²SCAN-D4": 4.17, "B2GP-PLYP-D3(BJ)": 4.22, "CCSD(T)": 3.98}, {"member": "e⁻ + Ta(OH)4 → Ta(OH)3⁻ + OH", "note": "In the reference determinant of B2GP-PLYP-D3(BJ), Ta(OH)3⁻ is a mixture of spins (⟨S²⟩ is 0.93, against 0.75 for a pure doublet), which makes B2GP-PLYP-D3(BJ) less sure.", "ωB97M-V": 4.48, "PBE0-D3(BJ)": 4.43, "r²SCAN-D4": 4.57, "B2GP-PLYP-D3(BJ)": 4.51, "CCSD(T)": 4.3}, {"member": "e⁻ + Mo(OH)4 → Mo(OH)3⁻ + OH", "note": "In the reference determinant of CCSD(T), Mo(OH)3⁻ is a mixture of spins (⟨S²⟩ is 2.20, against 2.00 for a pure triplet), which makes CCSD(T) and B2GP-PLYP-D3(BJ) less sure.", "ωB97M-V": 2.85, "PBE0-D3(BJ)": 2.86, "r²SCAN-D4": 2.95, "B2GP-PLYP-D3(BJ)": 2.94, "CCSD(T)": 2.73}, {"member": "e⁻ + W(OH)4 → W(OH)3⁻ + OH", "note": "In the reference determinant of B2GP-PLYP-D3(BJ), W(OH)3⁻ is a mixture of spins (⟨S²⟩ is 2.36, against 2.00 for a pure triplet), which makes B2GP-PLYP-D3(BJ) less sure.", "ωB97M-V": 3.61, "PBE0-D3(BJ)": 3.47, "r²SCAN-D4": 3.64, "B2GP-PLYP-D3(BJ)": 3.68, "CCSD(T)": 3.44}, {"member": "e⁻ + Re(OH)4 → Re(OH)3⁻ + OH", "ωB97M-V": 2.78, "PBE0-D3(BJ)": 2.78, "r²SCAN-D4": 2.99, "B2GP-PLYP-D3(BJ)": 2.86, "CCSD(T)": 2.75}, {"member": "e⁻ + Ru(OH)4 → Ru(OH)3⁻ + OH", "note": "The triplet of Ru(OH)3⁻ lies too close to its singlet to be sure of its spin.", "ωB97M-V": 1.43, "PBE0-D3(BJ)": 1.52, "r²SCAN-D4": 1.76, "B2GP-PLYP-D3(BJ)": 1.48, "CCSD(T)": 1.38}, {"member": "e⁻ + Os(OH)4 → Os(OH)3⁻ + OH", "note": "The methods disagree on the spin of Os(OH)4: the singlet is lower in ωB97M-V, by up to 0.02 eV. The relaxed Os(OH)4 is taken as the triplet in every method. The quintet of Os(OH)4 lies too close to its triplet to be sure of its spin. Its own record has more doubts.", "ωB97M-V": 1.96, "PBE0-D3(BJ)": 1.98, "r²SCAN-D4": 2.29, "B2GP-PLYP-D3(BJ)": 1.84, "CCSD(T)": 1.8}, {"member": "e⁻ + Si(OH)4 → Si(OH)3⁻ + OH", "ωB97M-V": 4.46, "PBE0-D3(BJ)": 4.42, "r²SCAN-D4": 4.51, "B2GP-PLYP-D3(BJ)": 4.57, "CCSD(T)": 4.57}, {"member": "e⁻ + Ge(OH)4 → Ge(OH)3⁻ + OH", "ωB97M-V": 1.87, "PBE0-D3(BJ)": 1.92, "r²SCAN-D4": 1.9, "B2GP-PLYP-D3(BJ)": 2.01, "CCSD(T)": 2.09}, {"member": "e⁻ + Sn(OH)4 → Sn(OH)3⁻ + OH", "ωB97M-V": 0.74, "PBE0-D3(BJ)": 0.73, "r²SCAN-D4": 0.72, "B2GP-PLYP-D3(BJ)": 0.72, "CCSD(T)": 0.84}, {"member": "e⁻ + Pb(OH)4 → Pb(OH)3⁻ + OH", "ωB97M-V": -1.19, "PBE0-D3(BJ)": -1.18, "r²SCAN-D4": -1.19, "B2GP-PLYP-D3(BJ)": -1.31, "CCSD(T)": -1.15}], "agreement": {"margin": 0.05, "all methods": {"on_each_member's_sign": {"agree": 15, "disagree": 0}, "on_each_pair's_order": {"agree": 98, "disagree": 2, "too_close_to_tell": 5}}, "PBE0-D3(BJ) against ωB97M-V": {"on_each_member's_sign": {"agree": 15, "disagree": 0}, "on_each_pair's_order": {"agree": 102, "disagree": 0, "too_close_to_tell": 3}, "mean_difference": -0.014, "mean_absolute_difference_as_percent_of_the_mean_size": 2.0, "mean_absolute_difference_in_changes_between_members_as_percent_of_their_mean_size": 4.9}, "r²SCAN-D4 against ωB97M-V": {"on_each_member's_sign": {"agree": 15, "disagree": 0}, "on_each_pair's_order": {"agree": 100, "disagree": 0, "too_close_to_tell": 5}, "mean_difference": 0.13, "mean_absolute_difference_as_percent_of_the_mean_size": 4.9, "mean_absolute_difference_in_changes_between_members_as_percent_of_their_mean_size": 10.1}, "B2GP-PLYP-D3(BJ) against ωB97M-V": {"on_each_member's_sign": {"agree": 15, "disagree": 0}, "on_each_pair's_order": {"agree": 102, "disagree": 1, "too_close_to_tell": 2}, "mean_difference": 0.05, "mean_absolute_difference_as_percent_of_the_mean_size": 3.0, "mean_absolute_difference_in_changes_between_members_as_percent_of_their_mean_size": 5.7}, "CCSD(T) against ωB97M-V": {"on_each_member's_sign": {"agree": 15, "disagree": 0}, "on_each_pair's_order": {"agree": 100, "disagree": 1, "too_close_to_tell": 4}, "mean_difference": -0.0147, "mean_absolute_difference_as_percent_of_the_mean_size": 4.1, "mean_absolute_difference_in_changes_between_members_as_percent_of_their_mean_size": 8.3}}}]}